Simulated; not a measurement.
{"reaction": "Ru(CO)3(tBu-dad) → Ru(CO)2(tBu-dad) + CO", "what": "Loss of CO from tricarbonyl(1,4-di-tert-butyl-1,4-diazabutadiene)ruthenium as a neutral molecule, in the gas", "ligands": {"CO": "carbonyl", "tBu-dad": "1,4-di-tert-butyl-1,4-diazabutadiene"}, "about": "Each species is calculated as one uncharged molecule in vacuum, in its lowest form found, whatever its form in a real solid, liquid or vapour. Molecules are chosen to fill series, and some have never been made.", "series": ["Loss of CO from Ru(CO)3Z (Z neutral) as a neutral molecule, in the gas"], "method": {"program": "The DFT code, in Gaussian basis sets, with all electrons and scalar relativity (X2C).", "structures": "Shapes, conformers and spins were searched with the learned potential OrbMol-v2. The lowest few of each spin were then relaxed in PBE0-D3(BJ), which also gave the harmonic vibrations. That used x2c-TZVPPall on C and H, and the energies' basis on other atoms.", "energies": "Single points on those structures, each with a search for lower electronic states, in x2c-TZVPPall (quadruple zeta from K on) with added diffuse functions, and with no counterpoise correction. Open shells are unrestricted, and so is a singlet where that lowers it. Each species has the spin that is lowest in ωB97M-V, which is the main method. ωB97M(2) is a double hybrid. Its second-order term can fail badly for a partly filled d shell, above all in the first row.", "thermal_terms": "An ideal gas at 1 bar, of rigid rotors with PBE0-D3(BJ)'s unscaled harmonic vibrations. The entropy of modes under about 100 cm⁻¹ is damped by Grimme's formula. Only one conformer counts, so entropies and free energies of floppy molecules are rough. All the methods share these terms, and the spin–orbit shift.", "charges_and_bond_orders": "Intrinsic charges and spin populations come from the DFT code's own form of intrinsic atomic orbitals, and bond orders are Wiberg–Mayer indices in similar orbitals.", "spin_orbit_coupling": "Its shift is that of self-consistent two-component PBE0, in a triple-zeta basis with spin–orbit core potentials on heavy atoms. A light degenerate radical has its first-order lowering instead, and a free F, Cl or Br atom has its hydride's shift plus that lowering (an atom's from the DFT code's built-in PBE atom)."}, "check_against_measurements": "On 25 measured binding enthalpies of neutral ligands (mostly CO on transition metals, and amines and ethers on group 13), ωB97M-V is off by a mean of 13 kJ/mol (12%), and misses the marks that were set beforehand. Its changes between like molecules are 52% off, and 23 of the 27 clear ones have the right sign. The other methods' mean errors are PBE0-D3(BJ) 14% (a miss), r²SCAN-D4 17% (a miss), ωB97M(2) 27% (a miss), CCSD(T) 9.9% on 18. CCSD(T)'s leaves out 2 cases with a free Cu atom or opposed spins, withheld by a rule made after this check showed that such values can be far off.", "check_of_the_search": "Of 139 random reactions that were searched again, with 2.5 times the effort and other random starts, 0 of 263 species and 2 of 32 saddles came out over 4 kJ/mol lower. The largest fall in a barrier was 41 kJ/mol (13%). The reaction enthalpies moved by a mean of 0.1 kJ/mol (0.04%). That leaves out 1 whose repeat hadn't ended.", "doubts": ["Some of these results are doubtful; see the notes after them."], "products_less_reactants": {"enthalpy_at_298_K_kJ_per_mol": {"ωB97M-V": 119.5, "PBE0-D3(BJ)": 154.5, "r²SCAN-D4": 179.0, "ωB97M(2)": 173.8}, "agreement": "The 4 values agree on its sign. They span 59 kJ/mol, or 50% of ωB97M-V's.", "its_parts_kJ_per_mol": {"ωB97M-V electronic energy": 127.6, "spin–orbit shift": -0.5, "PBE0-D3(BJ) zero-point energy": -11.1, "heating to 298 K": 3.5}, "PBE0-D3(BJ)_entropy_at_298_K_J_per_mol_K": 166, "ωB97M-V_Gibbs_energy_at_1_bar_kJ_per_mol": {"298 K": 70, "500 K": 35, "700 K": 1}, "D3(BJ)_dispersion's_part_of_PBE0's_value_kJ_per_mol": 15.9}, "the_broken_bond_in_PBE0-D3(BJ)": {"ligand": "CO", "distances_Å": {"Ru–C": 1.887}, "bond_order": 0.95, "relaxed_force_constant_N_per_m": 298, "ligand's_intrinsic_charge_e": -0.14, "ligand's_Bader_charge_e": -0.21, "electronic_energy_to_part_the_unrelaxed_fragments_kJ_per_mol": 244, "their_relaxation_afterwards_kJ_per_mol": {"the rest": -78, "the ligand": -3}}, "repeat_with_ωB97M-V's_structures": {"reaction": {"enthalpy_at_298_K_kJ_per_mol": {"ωB97M-V": 120.8, "PBE0-D3(BJ)": 154.7, "r²SCAN-D4": 179.1, "ωB97M(2)": 174.2}, "change_from_the_first_kJ_per_mol": {"ωB97M-V electronic energy": 0.5, "zero-point energy": 1.1}}}, "ceilings_on_the_rate": {"method": "A rough ceiling, as no path was searched: the equilibrium constant, times the rate at which the two products would rejoin if every collision of hard spheres 5 Å across did so, and at most kT/h. A barrier to rejoining, a change of spin or the need to line up makes the real rate lower, perhaps by powers of ten. It's the forward rate alone, in the high-pressure limit, so a small molecule at a reactor's pressure can be far slower, and a surface far faster. The rates aren't checked against measurements, and an error of 10 kJ/mol changes one 8-fold at 300 °C. The methods share their entropies, whose error can be tenfold too, and isn't in the spread.", "200 °C": {"log10_of_the_rate_per_s": {"ωB97M-V": 5.5, "PBE0-D3(BJ)": 1.6, "r²SCAN-D4": -1.1, "ωB97M(2)": -0.5}, "spread_across_methods_in_powers_of_ten": 6.6, "in_ωB97M-V": {"set_by": "the products' parting", "ΔH_kJ_per_mol": 119, "log10_of_the_prefactor_of_exp(−ΔH/RT)_per_s": 18.6}}, "300 °C": {"log10_of_the_rate_per_s": {"ωB97M-V": 7.7, "PBE0-D3(BJ)": 4.6, "r²SCAN-D4": 2.3, "ωB97M(2)": 2.8}, "spread_across_methods_in_powers_of_ten": 5.4, "in_ωB97M-V": {"set_by": "the products' parting", "ΔH_kJ_per_mol": 118, "log10_of_the_prefactor_of_exp(−ΔH/RT)_per_s": 18.5}}, "400 °C": {"log10_of_the_rate_per_s": {"ωB97M-V": 9.3, "PBE0-D3(BJ)": 6.6, "r²SCAN-D4": 4.7, "ωB97M(2)": 5.1}, "spread_across_methods_in_powers_of_ten": 4.6, "in_ωB97M-V": {"set_by": "the products' parting", "ΔH_kJ_per_mol": 117, "log10_of_the_prefactor_of_exp(−ΔH/RT)_per_s": 18.4}}}, "species": [{"species": "Ru(CO)3(tBu-dad)", "name": "tricarbonyl(1,4-di-tert-butyl-1,4-diazabutadiene)ruthenium", "formula": "C13H20N2O3Ru", "spin": "singlet", "⟨S²⟩_in_ωB97M-V": 0.078, "spins_tried": ["singlet", "triplet", "quintet"], "starts_relaxed": {"by the learned potential": 54, "by DFT, until clearly higher": 5}, "in_PBE0-D3(BJ)": {"bonds_to_the_centre": [{"ligand": "CO", "count": 3, "distances_Å": {"Ru–C": 1.887}, "bond_order": 0.95, "relaxed_force_constant_N_per_m": 298, "ligand's_intrinsic_charge_e": -0.14}, {"ligand": "tBu-dad", "count": 1, "binds": "by 2 of its 2 possible donor atoms", "distances_Å": {"Ru–N": [2.073, 2.073]}, "sum_of_those_bonds'_orders": 1.09, "ligand's_intrinsic_charge_e": -0.25}], "angles_degrees": {"C–Ru–C": [83, 96], "C–Ru–N": [96, 104, 161], "N–Ru–N": [78]}, "centre's_charge_e": {"intrinsic": 0.67, "Bader": 0.94}, "centre's_intrinsic_spin_population": 0.0, "dipole_moment_D": 4.01, "highest_filled_level_eV": -5.03, "orbital_gap_eV": 3.12, "zero_point_energy_kJ_per_mol": 832.2, "entropy_at_298_K_J_per_mol_K": 620, "strongest_harmonic_infrared_bands_[cm⁻¹,km/mol]": [[1360, 124], [1556, 223], [2050, 826], [2064, 980], [2128, 902]], "atoms_Å": "Ru 0.000 0.000 0.000; C -1.554 -0.846 -0.658; O -2.455 -1.384 -1.115; C 0.268 1.097 -1.506; O 0.413 1.699 -2.467; C 0.864 -1.518 -0.716; O 1.338 -2.438 -1.205; C 3.867 1.032 2.100; C 2.976 0.174 1.203; C 3.124 -1.278 1.652; C 3.469 0.356 -0.230; N 1.540 0.543 1.277; C 1.166 1.415 2.202; C -0.168 1.784 2.236; N -0.979 1.240 1.342; C -2.404 1.661 1.341; C -3.254 0.484 1.813; C -2.800 2.093 -0.068; C -2.684 2.841 2.270; H 3.787 2.094 1.859; H 3.650 0.892 3.160; H 4.903 0.732 1.940; H 2.772 -1.390 2.679; H 2.553 -1.958 1.025; H 4.173 -1.577 1.612; H 2.936 -0.278 -0.934; H 4.530 0.104 -0.288; H 3.344 1.393 -0.545; H 1.869 1.852 2.896; H -0.512 2.510 2.957; H -2.962 0.192 2.823; H -4.309 0.767 1.827; H -3.144 -0.383 1.167; H -3.840 2.422 -0.073; H -2.174 2.924 -0.400; H -2.701 1.287 -0.790; H -2.082 3.715 2.013; H -3.733 3.118 2.165; H -2.520 2.593 3.320"}}, {"species": "Ru(CO)2(tBu-dad)", "name": "dicarbonyl(1,4-di-tert-butyl-1,4-diazabutadiene)ruthenium", "formula": "C12H20N2O2Ru", "spin": "triplet", "⟨S²⟩_in_ωB97M-V": 2.01, "spins_tried": ["singlet", "triplet", "quintet"], "electronic_energies_of_other_low_spins_over_this_one_kJ_per_mol": {"broken-symmetry singlet (a mixture of spins, with ⟨S²⟩ = 0.84 in ωB97M-V)": {"ωB97M-V": 2.1, "PBE0-D3(BJ)": 1.0, "r²SCAN-D4": -9.3, "ωB97M(2)": -5.5}}, "starts_relaxed": {"by the learned potential": 86, "by DFT, until clearly higher": 7}, "in_PBE0-D3(BJ)": {"bonds_to_the_centre": [{"ligand": "CO", "count": 2, "distances_Å": {"Ru–C": 1.866}, "bond_order": 1.08, "relaxed_force_constant_N_per_m": 331, "ligand's_intrinsic_charge_e": -0.13}, {"ligand": "tBu-dad", "count": 1, "binds": "by 2 of its 2 possible donor atoms", "distances_Å": {"Ru–N": [2.114, 2.114]}, "sum_of_those_bonds'_orders": 0.81, "ligand's_intrinsic_charge_e": -0.37}], "angles_degrees": {"C–Ru–C": [84], "C–Ru–N": [99, 177], "N–Ru–N": [79]}, "centre's_charge_e": {"intrinsic": 0.63, "Bader": 0.92}, "centre's_intrinsic_spin_population": 1.03, "dipole_moment_D": 3.71, "highest_filled_level_eV": -4.6, "orbital_gap_eV": 1.99, "zero_point_energy_kJ_per_mol": 807.8, "entropy_at_298_K_J_per_mol_K": 589, "strongest_harmonic_infrared_bands_[cm⁻¹,km/mol]": [[1260, 167], [1300, 81], [2035, 889], [2106, 962], [3136, 96]], "atoms_Å": "Ru 0.000 0.000 0.000; C 1.707 -0.680 -0.326; O 2.778 -1.027 -0.543; C 0.770 1.635 -0.462; O 1.308 2.604 -0.759; C -1.405 -4.221 1.036; C -0.392 -3.162 0.608; C 0.128 -3.547 -0.776; C 0.742 -3.160 1.631; N -0.962 -1.804 0.535; C -2.238 -1.611 0.830; C -2.760 -0.320 0.756; N -1.965 0.673 0.394; C -2.499 2.045 0.309; C -3.978 2.141 0.673; C -2.338 2.542 -1.126; C -1.721 2.932 1.279; H -1.803 -4.028 2.034; H -2.236 -4.301 0.334; H -0.903 -5.189 1.064; H -0.693 -3.561 -1.495; H 0.580 -4.540 -0.747; H 0.879 -2.846 -1.134; H 1.518 -2.442 1.373; H 1.202 -4.148 1.689; H 0.356 -2.901 2.619; H -2.886 -2.425 1.126; H -3.802 -0.160 0.996; H -4.605 1.553 0.001; H -4.169 1.826 1.701; H -4.289 3.183 0.585; H -2.911 1.912 -1.809; H -1.298 2.527 -1.445; H -2.703 3.568 -1.214; H -0.656 2.933 1.060; H -2.079 3.961 1.221; H -1.856 2.577 2.303"}}, {"species": "CO", "name": "carbon monoxide", "formula": "CO", "smiles": "[C-]#[O+]", "spin": "singlet"}], "notes_on_the_results": {"doubts": ["Without the double hybrid the functionals' values of the reaction energy still span 59 kJ/mol, and no CCSD(T) decides between them.", "The DFT code warned of Ru(CO)3(tBu-dad) in r²SCAN-D4 (changed spin), so that method's value is less sure.", "The methods disagree on the spin of Ru(CO)2(tBu-dad): the broken-symmetry singlet (a mixture of spins, with ⟨S²⟩ = 0.84 in ωB97M-V) is lower in r²SCAN-D4 and ωB97M(2). Every value is for the triplet."]}, "run_times": ["search over shapes, conformers and spins, with the learned potential OrbMol-v2, 3 runs (2 to 39 atoms): 11 to 1,342 s each on 4 vCPUs (AMD EPYC, Intel Xeon).", "PBE0-D3(BJ) relaxations and vibrations, in the DFT code, 2 runs (37 to 39 atoms): 1,984 to 3,706 s each on 16 vCPUs (AMD EPYC).", "single points in four functionals, with PBE0's charges and bond orders, in the DFT code, 5 runs (37 to 39 atoms): 399 to 832 s each on 16 vCPUs (AMD EPYC, Intel Xeon).", "PBE0-D3(BJ) relaxations and vibrations, in the DFT code (2 atoms): 6 s on 4 vCPUs (AMD EPYC).", "single points in four functionals, with PBE0's charges and bond orders, in the DFT code, 2 runs (2 atoms): 9 to 10 s each on 4 vCPUs (AMD EPYC).", "PBE0 single points without and with spin–orbit coupling, in the DFT code, 2 runs (37 to 39 atoms): 27 to 204 s each on 16 vCPUs (AMD EPYC).", "PBE0 single points without and with spin–orbit coupling, in the DFT code (2 atoms): 3 s on 4 vCPUs (AMD EPYC).", "PBE0-D3(BJ) single points of the two unrelaxed fragments, in the DFT code (37 atoms): 26 s on 16 vCPUs (AMD EPYC).", "ωB97M-V relaxation and vibrations, in the DFT code, 2 runs (37 to 39 atoms): 980 to 1,115 s each on 32 vCPUs (AMD EPYC).", "ωB97M-V relaxation and vibrations, in the DFT code (2 atoms): 14 s on 4 vCPUs (AMD EPYC)."]}